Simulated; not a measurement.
{"title": "Co-reactant's ligand exchange, on α-cristobalite SiO₂(101) with 4.9 single silanols per nm²: first In(acac)₃ binds at O–H and loses acac as Hacac; and in this step H₂O replaces the grafted group's acac with OH, releasing Hacac", "sort": "co-reactant's ligand exchange", "process": "Steps of this sort occur in a co-reactant's half-cycle of atomic layer deposition. These molecules and this surface are one of many combinations that were calculated for comparison, and need not be a working process.", "equation": "O–In(acac)₂* + H₂O → O–In(OH)(acac)* + Hacac", "notation": "A star marks what is bound to the surface. The atoms before a grafted atom count the surface's hydrogens that its ligands have taken, and it may be bonded to more. acac is acetylacetonato.", "surface": "α-cristobalite SiO₂(101) with 4.9 single silanols per nm², carrying the product of O–H* + In(acac)₃ → O–In(acac)₂* + Hacac. Its In atom is bonded to one O and one OH of the face's own", "molecules": ["In(acac)₃, tris(acetylacetonato)indium", "H₂O, water", "Hacac, acetylacetone (enol)"], "series": [{"series": "on several surfaces: first In(acac)₃ binds at X–H and loses acac as Hacac; and in this step H₂O replaces the grafted group's acac with OH, releasing Hacac", "what_changes": "the surface", "here": "α-cristobalite SiO₂(101) with 4.9 single silanols per nm²"}, {"series": "on α-cristobalite SiO₂(101) with 4.9 single silanols per nm²: first M(acac)₃ binds at O–H and loses acac as Hacac; and in this step H₂O replaces the grafted group's acac with OH, releasing Hacac", "what_changes": "the central atom M", "here": "In"}, {"series": "on α-cristobalite SiO₂(101) with 4.9 single silanols per nm²: first InL₃ binds at O–H and loses L as HL; and in this step H₂O replaces the grafted group's L with OH, releasing HL", "what_changes": "the ligand L", "here": "acac"}, {"series": "on α-cristobalite SiO₂(101) with 4.9 single silanols per nm²: first In(acac)₃ binds at O–H and loses acac as Hacac; and in this step HY replaces the grafted group's acac with Y, releasing Hacac", "what_changes": "the molecule HY", "here": "H₂O"}, {"series": "on α-cristobalite SiO₂(101) with 4.9 single silanols per nm²: first In(acac)₃ binds at O–H and loses acac as Hacac; and in this step H₂O replaces the grafted group's acac with OH, releasing Hacac, with or without a helper, whose own adsorption counts in energies from the gas", "what_changes": "the helping molecule", "here": "none"}], "method": {"slab": "The slab was cut from the bulk crystal, with two sheets of tetrahedra. Its lowest layers are held at the bulk's places, and their cut bonds are capped with H. Its top was annealed with the learned potential PET-MAD-S 1.6, and r²SCAN+rVV10 then chose among several forms. The cell has r²SCAN+rVV10's own lattice constants. For this record DFT relaxed all but the 40 held atoms of the slab's 140 (InSi₃₂C₁₀H₂₉O₆₈), in a periodic cell of 12.86 by 12.86 Å at 99° (1.63 nm²) that is 27.5 Å high. Any DFT that went into making the slab beforehand, as for its lattice constants, was done in our DFT code, another plane-wave PAW code.", "dft": "Plane-wave PAW DFT in VASP 6.6.1, with a cutoff of 500 eV, the Γ point alone, Gaussian smearing of 0.01 eV and a dipole correction. Each gas is one molecule in a box, at the same cutoff. The PAW datasets are VASP's C_GW_new, H_GW, In_d, O_GW_new and Si, whose projectors are applied in real space on slabs. Structures were converged on r²SCAN+rVV10's own forces, to 0.03 eV/Å unless a doubt says otherwise, by our optimiser, in which a learned potential only chooses the next point. Each energy is then a single point from a fresh start, with its total moment held at a whole number. Where a closed shell on a slab had orbitals that polarise easily, or a narrow gap, a start with opposed moments was tried too, and a triplet if that won, if the gap was narrow or, in r²SCAN+rVV10, if one atom had filled and empty levels close together. A molecule with a small gap was tried at other total moments. Other methods began from r²SCAN+rVV10's moments, and on a slab kept an open shell's total. The lowest state is given, and that search can miss a lower one. The values in HSE06-D3(BJ), rev-vdW-DF2 and RPBE are such single points on r²SCAN+rVV10's structures, and not those methods' own minima or saddles. RPBE has no dispersion term, so can put a state that dispersion binds, as it does a large adsorbed molecule, far too high. Short launches in RPBE start each run, seed its spins, and print the charges of r²SCAN+rVV10's orbitals, which they then hold still. Their energies and forces, of which VASP can warn, aren't used.", "search": "Paths were searched with the potential PET-MAD (PET-MAD-S 1.6, learned from r²SCAN without spin), with D3(BJ) added. From 11 choices of reacting atoms it relaxed 224 poses with the bonds half made, tried to climb from 32 of them to saddles, and drove the bonds from 20 other starts, and found 8 paths, repeats included. The choices were of these sorts: at the grafted In, with the molecule's hydrogen going straight to the acac; at the grafted In, with the molecule's proton passed on by an OH bonded to one Si; at the grafted In, with the molecule's proton passed on by an OH bonded to one In and one Si. A second learned potential made 189 further searches for saddles and relaxed 200 poses of the adsorbed gas. 5 of the lowest paths were then tried in DFT. The record gives one that runs downhill from the gas if there is one, and otherwise the lowest, preferring those without side reactions. Each saddle has a negative curvature in DFT, and was followed down on both sides. A lower path, or another reaction altogether, may exist. Any barrier between the gas and the path's start wasn't searched for in DFT.", "zero_point_terms": "They are harmonic, from the vibrations of 14 atoms at and around the reacting bonds, with all the others held. Each is for r²SCAN+rVV10's own states, and needn't suit a method whose value is between others. None is given for a value whose free molecule isn't wholly among those atoms. DFT's are from central differences of 0.03 Å, which soften the turning of an X–H, so that a free H₂'s or HF's reads up to about 200i cm⁻¹. "}, "known_errors": ["This sort of step missed our check against measurements. Against 4 measured apparent activation energies, of silanes with silica's OH and of water with Al–CH₃, with zero-point terms added, r²SCAN+rVV10 was off by 0.27 eV on average (31% of their mean size), and too low in 2. On the same structures the error was 0.26 eV (30%) in HSE06-D3(BJ), 0.28 eV (33%) in rev-vdW-DF2, 0.48 eV (56%) in RPBE. Of 5 differences over 0.3 eV between those cases, r²SCAN+rVV10 had the right sign in 3, and was off by 0.45 eV (55%) on average. One reference was measured in supercritical CO₂, and one is our slope through two measured rates. No barrier of a metal precursor, or on a nitride, was checked. As a rough test of energies, one molecule's ligand exchanges in r²SCAN+rVV10 released this share of a whole cycle's measured heat, which includes the film's condensation: 72% for Al₂O₃. These checks, and any counts of repeated searches, are from calculations in our DFT code, another code. On our DFT code's structures for 81 cases, VASP's barriers and energies differed from that code's by a mean 0.016 eV in r²SCAN+rVV10 (1.4% of their mean size), by 0.009 eV or less in HSE06-D3(BJ) and RPBE (under 1%), and by 0.031 eV in rev-vdW-DF2 (3%). In the 38 quickest of 64 cases that were repeated whole, r²SCAN+rVV10's values differed by a median 0.013 eV (1%). But three of those searches ended with another path or site, and had values up to fourfold, or 1.5 eV, apart.", "In 97 random steps of this kind, searched with one potential, a second search with twice the tries found a path more than 0.1 eV lower, or one with no barrier, in 16, where barriers averaged 0.9 eV. Three slower ones hadn't ended, and neither search can find a mechanism that wasn't among its routes.", "In our DFT code, a finer k-mesh moved barriers and reaction energies by under 0.01 eV on average (under 1%), and by 0.17 eV at most.", "Energies are electronic ones, extrapolated to no smearing, with no zero-point, thermal or entropy terms and no spin–orbit coupling. They hold for this slab and coverage, and the slab's size wasn't varied for this case."], "doubts": ["Some of these results are doubtful; see the notes after them."], "reacting_bonds": {"site_and_mechanism": "at the grafted In, with the molecule's proton passed on by an OH bonded to one In and one Si", "bonds_to_form": ["In112–O141", "H142–O98", "H102–O119"], "bonds_to_break": ["O141–H142", "O98–H102"], "bonds_free_to_break_or_stay": ["In112–O115", "In112–O119"]}, "outcome": "One saddle was found on the path. The path's largest rise is from the adsorbed complex to the products apart.", "values": [{"quantity": "barrier", "definition": "The energy of the saddle less that of the adsorbed complex. The path itself starts 0.51 eV above the latter, and no barrier between those two was calculated.", "eV": {"r²SCAN+rVV10": 1.05, "HSE06-D3(BJ)": 1.04, "rev-vdW-DF2": 0.95, "RPBE": 0.61}, "agreement": "The slab's 3 methods with dispersion span 0.10 eV, or 10% of r²SCAN+rVV10's value.", "zero_point_term_to_add_eV": {"r²SCAN+rVV10": -0.15}}, {"quantity": "saddle's energy from the gas", "definition": "The energy of the saddle less that of the reactants apart. It's negative where the saddle lies below the gas's level.", "eV": {"r²SCAN+rVV10": 0.1, "HSE06-D3(BJ)": 0.18, "rev-vdW-DF2": 0.1, "RPBE": 0.29}, "agreement": "The slab's 3 methods with dispersion agree on the sign, and span 0.08 eV. RPBE, without dispersion, has the same sign as r²SCAN+rVV10.", "zero_point_term_to_add_eV": {"r²SCAN+rVV10": -0.03}}, {"quantity": "reverse barrier", "definition": "The energy of the saddle less that of the path's end.", "eV": {"r²SCAN+rVV10": 0.02, "HSE06-D3(BJ)": 0.04, "rev-vdW-DF2": 0.02, "RPBE": 0.05}, "agreement": "The slab's 3 methods with dispersion span 0.02 eV.", "zero_point_term_to_add_eV": {"r²SCAN+rVV10": -0.1}}, {"quantity": "largest rise", "definition": "Each method's own largest rise from one state to a later one, between the reactants and the products, among the states that it calculated. In r²SCAN+rVV10 it's from the adsorbed complex to the products apart.", "eV": {"r²SCAN+rVV10": 2.46, "HSE06-D3(BJ)": 2.21, "rev-vdW-DF2": 2.11, "RPBE": 0.63}, "agreement": "The slab's 3 methods with dispersion span 0.35 eV, or 14% of r²SCAN+rVV10's value."}, {"quantity": "adsorption energy", "definition": "The energy of the adsorbed complex less that of the reactants apart. It's negative where the gas binds, before it reacts. Only places near the reacting sites were searched.", "eV": {"r²SCAN+rVV10": -0.95, "HSE06-D3(BJ)": -0.86, "rev-vdW-DF2": -0.86, "RPBE": -0.31}, "agreement": "The slab's 3 methods with dispersion agree on the sign, and span 0.09 eV, or 9% of r²SCAN+rVV10's value. RPBE, without dispersion, has the same sign as r²SCAN+rVV10.", "zero_point_term_to_add_eV": {"r²SCAN+rVV10": 0.12}}, {"quantity": "reaction energy", "definition": "The energy of the products apart less that of the reactants apart. It's negative where the step releases energy. The surface after was relaxed from this path's end, and may not be in its lowest form.", "eV": {"r²SCAN+rVV10": 1.5, "HSE06-D3(BJ)": 1.35, "rev-vdW-DF2": 1.25, "RPBE": 0.31}, "agreement": "The slab's 3 methods with dispersion agree on the sign, and span 0.25 eV, or 17% of r²SCAN+rVV10's value. RPBE, without dispersion, has the same sign as r²SCAN+rVV10."}, {"quantity": "reaction energy to the lowest product found", "definition": "The same equation's energy, to the lowest product of a separate search over sites and conformers, which a learned potential proposed and DFT relaxed. No path to that product was calculated. This case's series take this value. Its route or site, before it relaxed: at the grafted In, with the molecule's proton passed on by an OH bonded to one In and one Si. In it O98 is bonded to H142, Si74 and In112; In112 is bonded to O105, O141, O115, O119 and O98; O141 is bonded to H143 and In112; H142 is bonded to O98.", "eV": {"r²SCAN+rVV10": 0.93, "HSE06-D3(BJ)": 0.88, "rev-vdW-DF2": 0.82, "RPBE": 0.04}, "agreement": "The slab's 3 methods with dispersion agree on the sign, and span 0.11 eV, or 12% of r²SCAN+rVV10's value. RPBE, without dispersion, has the same sign as r²SCAN+rVV10."}, {"quantity": "reaction energy before anything leaves", "definition": "The energy of the path's end less that of the reactants apart.", "eV": {"r²SCAN+rVV10": 0.08, "HSE06-D3(BJ)": 0.14, "rev-vdW-DF2": 0.08, "RPBE": 0.24}, "agreement": "The slab's 3 methods with dispersion agree on the sign, and span 0.06 eV. RPBE, without dispersion, has the same sign as r²SCAN+rVV10.", "zero_point_term_to_add_eV": {"r²SCAN+rVV10": 0.08}}, {"quantity": "desorption energy of what leaves", "definition": "The energy of the products apart less that of the path's end. It includes the surface's relaxation afterwards, and no barrier to it was searched for.", "eV": {"r²SCAN+rVV10": 1.42, "HSE06-D3(BJ)": 1.2, "rev-vdW-DF2": 1.17, "RPBE": 0.07}, "agreement": "The slab's 3 methods with dispersion agree on the sign, and span 0.25 eV, or 18% of r²SCAN+rVV10's value. RPBE, without dispersion, has the same sign as r²SCAN+rVV10."}], "rate_constants": {"about": "log₁₀ of rates in s⁻¹ over one saddle at one site, by harmonic transition-state theory. Each takes its method's energies, and r²SCAN+rVV10's quantum vibrations of the atoms that the zero-point terms cover, with those under 50 cm⁻¹ raised to that. The spread is that of the methods with dispersion. It isn't the whole error, since tunnelling, other paths, anharmonic motion and the other atoms' entropy are left out. None is given where a barrier is too low for the theory, or from a molecule that the method binds by under 3kT. They haven't been checked against measurements, and aren't rates of growth or etching.", "tables": [{"of": "From the gas over the saddle. It's for a free site and an ideal gas at 1 Torr, and holds while adsorbed molecules mostly desorb again. None is given where they would mostly fill the site. The products lie above this saddle, so the whole step can be far slower.", "rates": [{"celsius": 100, "log10_per_second": {"r²SCAN+rVV10": null, "HSE06-D3(BJ)": -0.2, "rev-vdW-DF2": 0.9, "RPBE": -1.7}}, {"celsius": 200, "log10_per_second": {"r²SCAN+rVV10": 1.0, "HSE06-D3(BJ)": 0.1, "rev-vdW-DF2": 1.0, "RPBE": -1.1}, "spread_in_decades": 0.9}, {"celsius": 300, "log10_per_second": {"r²SCAN+rVV10": 1.0, "HSE06-D3(BJ)": 0.3, "rev-vdW-DF2": 1.0, "RPBE": -0.7}, "spread_in_decades": 0.7}, {"celsius": 400, "log10_per_second": {"r²SCAN+rVV10": 1.1, "HSE06-D3(BJ)": 0.5, "rev-vdW-DF2": 1.1, "RPBE": -0.4}, "spread_in_decades": 0.6}]}, {"of": "From the adsorbed complex over the saddle. The molecule can desorb instead, so this doesn't rank gases by how readily they react. The products lie above this saddle, so the whole step can be far slower.", "rates": [{"celsius": 100, "log10_per_second": {"r²SCAN+rVV10": 0.3, "HSE06-D3(BJ)": 0.5, "rev-vdW-DF2": 1.7, "RPBE": 6.3}, "spread_in_decades": 1.4}, {"celsius": 200, "log10_per_second": {"r²SCAN+rVV10": 2.9, "HSE06-D3(BJ)": 3.1, "rev-vdW-DF2": 4.0, "RPBE": 7.7}, "spread_in_decades": 1.1}, {"celsius": 300, "log10_per_second": {"r²SCAN+rVV10": 4.6, "HSE06-D3(BJ)": 4.7, "rev-vdW-DF2": 5.5, "RPBE": 8.5}, "spread_in_decades": 0.9}, {"celsius": 400, "log10_per_second": {"r²SCAN+rVV10": 5.8, "HSE06-D3(BJ)": 5.9, "rev-vdW-DF2": 6.6, "RPBE": 9.1}, "spread_in_decades": 0.8}]}]}, "notes": ["HSE06-D3(BJ)'s exact exchange is on VASP's coarser grid (PRECFOCK = Fast). "], "states": {"about": "All of these are r²SCAN+rVV10's, unless a key names another method. An atom's number is its place in the cell, and a bonded neighbour is any atom within about 1.3 times the sum of the covalent radii, which at a saddle can be a mere contact. Energies count from the surface before the step, with any arriving gas far away. An imaginary wavenumber is from DFT's curvature along a direction that the optimiser's model gave, so its size is roughly a lower limit. Stiff vibrations are the harmonic ones above 1300 cm⁻¹, of the atoms around the reacting bonds alone. A slab's gap and edges are those of the whole thin slab at its k-points, surface states and underside included, so they aren't the material's own. Where a molecule has no bound empty level, its LUMO is a state of its box. The dipole is the whole cell's, and is positive where its positive end is on top. Bader's charges are from VASP's smooth valence density, in basins that critic2 found, and in tests lay up to 0.23 e from those of our DFT code (about 6% of Si's, and 10% of H's). Bader's charges are left out where their basins were doubtful, and on a slab with covalent bonds between like atoms, where their signs can mislead. Hirshfeld's are on another scale, and are usually several times smaller. ", "in_order": [{"state": "the surface before the step", "is": "a minimum", "lengths_Å": {"H102–O119": 4.08, "O98–H102": 0.97, "In112–O115": 2.12, "In112–O119": 2.15}, "stiff_vibrations_per_cm": [1380, 1534, 3660], "bonded_neighbours_Å": {"O98": "H102 0.97, Si74 1.66, In112 2.42", "H102": "O98 0.97", "In112": "O105 2.04, O115 2.12, O133 2.13, O119 2.15, O129 2.19, O98 2.42", "O115": "C114 1.28, In112 2.12", "O119": "C117 1.29, In112 2.15"}, "bader_charges_e": {"O98": -1.47, "H102": 0.68, "In112": 2.04, "O115": -1.2, "O119": -1.22}, "hirshfeld_charges_e": {"O98": -0.24, "H102": 0.17, "In112": 0.67, "O115": -0.23, "O119": -0.2}, "gap_eV": {"r²SCAN+rVV10": 3.7, "HSE06-D3(BJ)": 4.53}, "band_edges_from_the_vacuum_eV": {"r²SCAN+rVV10": {"highest_filled": -6.12, "lowest_empty": -2.42}, "HSE06-D3(BJ)": {"highest_filled": -6.59, "lowest_empty": -2.06}}, "dipole_e_Å": 0.47}, {"state": "the arriving gas", "is": "a molecule of H₂O", "lengths_Å": {"O141–H142": 0.96}, "stiff_vibrations_per_cm": [1629, 3778, 3882], "bonded_neighbours_Å": {"O141": "H142 0.96, H143 0.96", "H142": "O141 0.96"}, "bader_charges_e": {"O141": -1.25, "H142": 0.62}, "hirshfeld_charges_e": {"O141": -0.31, "H142": 0.15}, "homo_lumo_gap_eV": {"r²SCAN+rVV10": 7.19, "HSE06-D3(BJ)": 7.95}}, {"state": "the adsorbed complex", "is": "a minimum off the path, the lowest that was found with the gas whole, which may lie at another site", "energy_eV": -0.95, "lengths_Å": {"O141–H142": 0.99, "O141–H102": 1.63, "H142–O106": 1.67}, "stiff_vibrations_per_cm": [1387, 1528, 1658, 2898, 3235, 3646], "bonded_neighbours_Å": {"H102": "O98 1.01", "O106": "H109 1.00, Si82 1.63", "O141": "H143 0.97, H142 0.99", "H142": "O141 0.99"}, "bader_charges_e": {"H102": 0.69, "O106": -1.5, "O141": -1.39, "H142": 0.71, "sum over the atoms from the gas": 0.02}, "hirshfeld_charges_e": {"H102": 0.12, "O106": -0.27, "O141": -0.21, "H142": 0.12}, "gap_eV": {"r²SCAN+rVV10": 3.63, "HSE06-D3(BJ)": 4.47}, "dipole_e_Å": 0.67}, {"state": "the path's start", "is": "a minimum", "energy_eV": -0.44, "lengths_Å": {"In112–O141": 2.33, "H142–O98": 1.64, "H102–O119": 1.77, "O141–H142": 1.0, "O98–H102": 0.99, "In112–O115": 2.15, "In112–O119": 2.2}, "other_bonds_since_the_reactants": "O98–In112 parted"}, {"state": "the saddle", "is": "a saddle", "energy_eV": 0.1, "lengths_Å": {"In112–O141": 2.16, "H142–O98": 1.08, "H102–O119": 1.12, "O141–H142": 1.39, "O98–H102": 1.32, "In112–O115": 2.2, "In112–O119": 2.31}, "angles_deg": {"H142–O141–In112": 104, "O115–In112–O141": 87, "O119–In112–O141": 82, "O141–H142–O98": 164, "H102–O98–H142": 94, "O98–H102–O119": 157, "In112–O119–H102": 106}, "imaginary_wavenumber_per_cm": 380, "stiff_vibrations_per_cm": [1324, 1405, 1554, 1739, 1969, 3763], "bonded_neighbours_Å": {"O98": "H142 1.08, Si74 1.64", "H102": "O119 1.12", "In112": "O105 2.06, O129 2.11, O133 2.15, O141 2.16, O115 2.20, O119 2.31", "O115": "C114 1.26, In112 2.20", "O119": "H102 1.12, C117 1.32, In112 2.31", "O141": "H143 0.97, In112 2.16", "H142": "O98 1.08"}, "bader_charges_e": {"O98": -1.49, "H102": 0.67, "In112": 2.04, "O115": -1.22, "O119": -1.26, "O141": -1.28, "H142": 0.68}, "hirshfeld_charges_e": {"O98": -0.24, "H102": 0.12, "In112": 0.66, "O115": -0.22, "O119": -0.14, "O141": -0.27, "H142": 0.11}, "gap_eV": {"r²SCAN+rVV10": 2.81, "HSE06-D3(BJ)": 3.62}, "dipole_e_Å": 0.91, "other_bonds_since_the_reactants": "O98–In112 parted"}, {"state": "the path's end", "is": "a minimum", "energy_eV": 0.08, "lengths_Å": {"In112–O141": 2.12, "H142–O98": 1.02, "H102–O119": 1.03, "O141–H142": 1.57, "O98–H102": 1.52, "In112–O115": 2.21, "In112–O119": 2.36}, "stiff_vibrations_per_cm": [1340, 1448, 1569, 2540, 2764, 3772], "bonded_neighbours_Å": {"O98": "H142 1.02, Si74 1.63", "H102": "O119 1.03", "In112": "O105 2.06, O129 2.11, O141 2.12, O133 2.15, O115 2.21, O119 2.36", "O115": "C114 1.26, In112 2.21", "O119": "H102 1.03, C117 1.33, In112 2.36", "O141": "H143 0.96, In112 2.12", "H142": "O98 1.02"}, "bader_charges_e": {"O98": -1.5, "H102": 0.69, "In112": 2.03, "O115": -1.21, "O119": -1.27, "O141": -1.26, "H142": 0.7}, "hirshfeld_charges_e": {"O98": -0.26, "H102": 0.13, "In112": 0.66, "O115": -0.22, "O119": -0.12, "O141": -0.29, "H142": 0.11}, "gap_eV": {"r²SCAN+rVV10": 2.76, "HSE06-D3(BJ)": 3.59}, "dipole_e_Å": 0.97, "other_bonds_since_the_reactants": "O98–In112 parted"}, {"state": "the surface after the step", "is": "a minimum", "lengths_Å": {"In112–O141": 2.02, "H142–O98": 0.97, "O141–H142": 1.87}, "stiff_vibrations_per_cm": [3582, 3805], "bonded_neighbours_Å": {"O98": "H142 0.97, Si74 1.61", "In112": "O105 2.01, O141 2.02, O133 2.08, O129 2.09", "O141": "H143 0.96, In112 2.02", "H142": "O98 0.97"}, "bader_charges_e": {"O98": -1.52, "In112": 1.92, "O141": -1.25, "H142": 0.7}, "hirshfeld_charges_e": {"O98": -0.31, "In112": 0.75, "O141": -0.29, "H142": 0.11}, "gap_eV": {"r²SCAN+rVV10": 3.8, "HSE06-D3(BJ)": 4.63}, "band_edges_from_the_vacuum_eV": {"r²SCAN+rVV10": {"highest_filled": -6.44, "lowest_empty": -2.65}, "HSE06-D3(BJ)": {"highest_filled": -6.93, "lowest_empty": -2.3}}, "dipole_e_Å": 0.83, "other_bonds_since_the_reactants": "O98–In112 parted"}, {"state": "the leaving gas", "is": "a molecule of C₅H₈O₂", "lengths_Å": {"H102–O119": 1.04}, "stiff_vibrations_per_cm": [1327, 1543, 1633, 2466], "bonded_neighbours_Å": {"H102": "O119 1.04", "O115": "C114 1.26", "O119": "H102 1.04, C117 1.31"}, "hirshfeld_charges_e": {"H102": 0.11, "O115": -0.23, "O119": -0.17}, "homo_lumo_gap_eV": {"r²SCAN+rVV10": 4.01, "HSE06-D3(BJ)": 4.87}}]}, "structures": {"about": "Positions in Å of the reacting groups and the atoms that hold them, with the vacuum along +z. The slab is periodic in its plane, so two bonded atoms may be printed a cell apart. The minima and saddles are r²SCAN+rVV10's.", "the path's start": "Si74 1.20 10.59 12.38; O98 1.43 11.01 13.95; H102 1.99 10.36 14.45; O105 4.88 11.31 14.04; In112 4.41 11.57 16.02; C113 2.86 10.62 20.01; C114 3.05 10.46 18.53; O115 3.39 11.53 17.91; C116 2.83 9.21 17.94; C117 2.84 8.94 16.57; C118 2.46 7.59 16.05; O119 3.14 9.81 15.67; H120 3.81 10.94 20.45; H121 2.52 9.70 20.49; H122 2.14 11.42 20.19; H123 2.56 8.39 18.60; H124 2.17 6.90 16.84; H125 1.63 7.69 15.34; H126 3.30 7.18 15.48; O129 5.41 13.41 16.26; O133 6.14 10.59 16.80; O141 2.51 12.82 15.51; H142 2.01 12.25 14.86; H143 2.01 12.78 16.34", "the saddle": "Si74 1.21 10.59 12.41; O98 1.40 10.93 14.00; H102 2.15 10.16 14.76; O105 4.83 11.32 14.04; In112 4.14 11.80 15.93; C113 3.06 10.33 19.94; C114 3.03 10.33 18.44; O115 3.22 11.44 17.88; C116 2.76 9.09 17.78; C117 2.58 8.93 16.43; C118 2.08 7.68 15.82; O119 2.85 9.91 15.59; H120 4.11 10.40 20.25; H121 2.63 9.43 20.38; H122 2.56 11.22 20.32; H123 2.58 8.23 18.41; H124 1.84 6.92 16.56; H125 1.19 7.88 15.21; H126 2.84 7.29 15.13; O129 5.32 13.52 16.22; O133 5.73 10.66 16.83; O141 2.31 12.77 15.34; H142 1.71 11.84 14.49; H143 1.76 12.80 16.14", "the path's end": "Si74 1.19 10.60 12.40; O98 1.35 10.93 13.98; H102 2.24 10.07 14.86; O105 4.83 11.33 14.05; In112 4.18 11.88 15.93; C113 3.42 10.22 19.96; C114 3.25 10.27 18.47; O115 3.35 11.40 17.93; C116 2.95 9.04 17.80; C117 2.68 8.91 16.47; C118 2.17 7.67 15.84; O119 2.89 9.93 15.65; H120 4.45 9.89 20.16; H121 2.74 9.50 20.43; H122 3.29 11.21 20.39; H123 2.85 8.16 18.42; H124 1.97 6.89 16.57; H125 1.25 7.87 15.27; H126 2.90 7.31 15.11; O129 5.36 13.61 16.23; O133 5.80 10.75 16.79; O141 2.36 12.81 15.40; H142 1.66 11.80 14.42; H143 1.81 12.84 16.19"}, "notes_on_the_results": {"doubts": ["The path's start lies 0.51 eV above the adsorbed complex. No path up to it was converged, so a higher saddle may lie there. Or a much easier way may start from that complex.", "Another proposed path, which might be lower, came to nothing in DFT. The path has a hump, at which no saddle was found.", "This path's product lies 0.6 eV above the lowest that was found in r²SCAN+rVV10, so the rise to it is this path's alone, and the step's may be far lower."]}, "run_times": ["search for the lowest product with the learned potential PET-MAD and D3(BJ), 2 runs (143 to 155 atoms): 1,252 to 1,643 s each on 16 vCPUs (AMD EPYC).", "first guesses at the step's saddles with the learned potential PET-MAD and D3(BJ), 2 runs (143 to 155 atoms): 891 to 1,034 s each on 16 vCPUs (AMD EPYC).", "relaxations with a learned potential, and not DFT, 3 runs (128 to 143 atoms): 33 to 56 s each on one shared H100.", "checks of the proposed structures with the learned potential PET-MAD and D3(BJ), 3 runs (143 to 155 atoms): 97 to 1,499 s each on 8 vCPUs (AMD EPYC, Intel Xeon).", "r²SCAN+rVV10 relaxation in VASP, with the learned potential PET-MAD choosing the steps (112 atoms): 765 s on 16 vCPUs (AMD EPYC).", "r²SCAN+rVV10 single point in VASP, after a rough start in RPBE, 18 runs (112 to 143 atoms): 283 to 2,556 s each on 32 vCPUs (AMD EPYC, Intel Xeon).", "r²SCAN+rVV10 relaxation of a molecule in VASP, with the learned potential PET-MAD choosing the steps, 6 runs (3 to 43 atoms): 92 to 3,782 s each on 8 vCPUs (AMD EPYC, Intel Xeon).", "r²SCAN+rVV10 single point of a molecule in VASP, after a rough start in RPBE, 4 runs (3 to 43 atoms): 86 to 3,365 s each on 8 vCPUs (AMD EPYC, Intel Xeon).", "r²SCAN+rVV10 relaxation in VASP, with the learned potential PET-MAD choosing the steps, 14 runs (128 to 143 atoms): 394 to 1,422 s each on 32 vCPUs (AMD EPYC, Intel Xeon).", "search for the step's paths with the learned potential PET-MAD and D3(BJ) (143 atoms): 10,271 s on 16 vCPUs (AMD EPYC).", "searches for saddles and their ends with a learned potential, and not DFT, 3 runs (143 atoms): 46 to 242 s each on one shared H100.", "turning groups about their bonds, with no energies: 5 s on 4 vCPUs (Intel Xeon).", "r²SCAN+rVV10 search for saddles and their ends in VASP, with the learned potential PET-MAD choosing the steps (143 atoms): 22,466 s on 32 vCPUs (Intel Xeon).", "rev-vdW-DF2 single point in VASP, after a rough start in RPBE, 6 runs (128 to 143 atoms): 662 to 924 s each on 16 vCPUs (AMD EPYC).", "RPBE single point in VASP, after a rough start in RPBE, 6 runs (128 to 143 atoms): 482 to 747 s each on 16 vCPUs (AMD EPYC, Intel Xeon).", "HSE06-D3(BJ) single point in VASP, after a rough start in RPBE, 6 runs (128 to 143 atoms): 563 to 1,722 s each on 32 vCPUs (AMD EPYC, Intel Xeon).", "rev-vdW-DF2 single point of a molecule in VASP, after a rough start in RPBE, 2 runs (3 to 15 atoms): 31 to 497 s each on 8 vCPUs (AMD EPYC).", "RPBE single point of a molecule in VASP, after a rough start in RPBE, 2 runs (3 to 15 atoms): 17 to 169 s each on 8 vCPUs (AMD EPYC).", "HSE06-D3(BJ) single point of a molecule in VASP, after a rough start in RPBE, 2 runs (3 to 15 atoms): 25 to 83 s each on 8 vCPUs (AMD EPYC).", "r²SCAN+rVV10 force constants by finite differences in VASP, 5 runs (128 to 143 atoms): 4,475 to 14,118 s each on 32 vCPUs (AMD EPYC, Intel Xeon).", "r²SCAN+rVV10 force constants by finite differences in VASP, 2 runs (3 to 15 atoms): 363 to 2,009 s each on 8 vCPUs (AMD EPYC)."]}